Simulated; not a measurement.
{"formula": "Sc3GeC", "space_group": "Pm-3m", "property": "electric field gradients and quadrupole couplings", "method": {"name": "r²SCAN", "program": "dft", "known_error": "In our tests on 74 crystals, 83 quadrupole couplings of various elements lay typically 10% from the measured ones, and within 25% four times in five, though small ones can be far off."}, "notes": ["The gradients are for atoms at rest. Vzz is the tensor's principal value of largest size. A coupling is the size of eQVzz/h, for the isotope's tabulated quadrupole moment Q (Stone, IAEA, INDC(NDS)-0833, 2021)."], "values": {"sites": {"Sc": {"Vzz_1e21_V_per_m2": -12.6, "asymmetry": 0.0, "Vzz_axis": "along ⟨100⟩ (towards a neighbouring C)", "isotope": "45Sc", "quadrupole_coupling_size_MHz": 66.8, "highest_NQR_line_MHz": 14.3}, "Ge": {"Vzz_1e21_V_per_m2": 0.0}, "C": {"Vzz_1e21_V_per_m2": 0.0}}}, "structure": {"cell": {"a": 4.433}, "sites": [["Sc", "3c", 0, 0.5, 0.5], ["Ge", "1a", 0, 0, 0], ["C", "1b", 0.5, 0.5, 0.5]], "relaxed_in": "r²SCAN", "starting_structure": "a calculated one, made by putting other elements into a structure from the Materials Project or the Crystallography Open Database and relaxing it with the learned potential PET-OMat"}, "ground_state": {"method": "r²SCAN", "program": "dft", "energy_above_hull_meV_per_atom": 0, "magnetic_order": "none"}, "notes_on_the_results": {"notes": ["Among the atoms of Sc, Vzz lies along 3 different directions."]}, "run_times": {"this_property": ["r²SCAN single point with electric field gradients, 2 runs (5 atoms): 7 s (2,000 k-points) and 12 s (4,394 k-points) on 4 vCPUs (AMD EPYC)."]}}